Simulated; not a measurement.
{"formula": "CrMoO4", "space_group": "Cmm2", "property": "surface energy and band edges", "of": {"face": "(0 1 0)", "termination": "O, with O at 0.14 Å and Cr2Mo2O4 at 1.45 Å beneath it as cut"}, "method": {"name": "r²SCAN on a slab, with HSE06 for the band edges that are marked so", "program": "dft"}, "notes": ["The cut breaks 10.7 Cr–O (1.90 to 2.04 Å) bonds per nm², for the two new faces together.", "In r²SCAN+U (U = 1 eV on Cr and 2.7 eV on Mo) the crystal has a gap of 0.22 eV. Here it's relaxed and cut without the U, which our slabs keep only for closed shells, or for magnets with a clear gap. The slab's d or f electrons may still have settled in other orbitals than the crystal's, which isn't checked directly.", "The slab is bare and stoichiometric. A learned potential (PET-OMat) chose its cut and starting positions, from which r²SCAN relaxed it, with its middle held.", "The remaining notes are on the crystal's structure and ground state.", "r²SCAN can choose the wrong magnetic order, or give one to a crystal that really has none."], "caution": "Some of these results are doubtful; see the notes after them.", "values": {"surface_energy_J_per_m2": null, "ionisation_energy_eV": null, "electron_affinity_eV": null}, "structure": {"cell": {"a": 6.454, "b": 6.693, "c": 5.769}, "sites": [["Cr", "2a", 0, 0, 0], ["Cr", "2a", 0, 0, 0.497], ["Mo", "2b", 0, 0.5, 0.23], ["Mo", "2b", 0, 0.5, 0.7672], ["O", "4d", 0.2039, 0, 0.7496], ["O", "4d", 0.2053, 0, 0.2472], ["O", "4e", 0, 0.2835, 0.9985], ["O", "4e", 0, 0.3051, 0.4984]], "relaxed_in": "r²SCAN", "starting_structure": "a calculated one from the Materials Project", "slab": {"atoms": 144, "thickness_A": 20.1, "surface_cell": {"a": 6.45, "b": 11.54, "gamma": 90.0}}}, "ground_state": {"method": "r²SCAN", "program": "dft", "energy_above_hull_meV_per_atom": 17, "magnetic_order": "antiferromagnetic"}, "notes_on_the_results": {"notes": ["The slab, or the cell that it's set against, may not have kept the crystal's state of spins and orbitals, since the slab has under a quarter of that cell's gap. So its figures are unreliable, and none is given as a value.", "The remaining notes are on the crystal's structure and ground state.", "The crystal's structure is within 0.1 Å of space group Cmmm.", "The crystal's relaxation began in space group Cmmm with 6 atoms in the primitive cell, and didn't keep that symmetry.", "The crystal lies 17 meV per atom above another structure of this formula, one from our own calculations in space group C2/m.", "The pattern of the opposed spins is in doubt, since the order that was lowest in rougher runs seems to lack a change of structure by which the ground state gained.", "Against the structure on which the magnetic orders were first compared, the lowest one's relaxation shifts atoms by up to 0.11 Å.", "Without a U, the gap in r²SCAN of a compound with moments on an open d shell can be several times too narrow."], "on_the_method": {"known_error": "None applies, since it gives no value."}}, "run_times": {"this_property": ["The learned potential PET-OMat, first guess at the structure, which DFT may not use (24 atoms): 9 s on 4 vCPUs (Intel Xeon).", "The learned potential PET-OMat, screening and relaxations of candidate slabs, 5 runs: from 8 s (at most 96 atoms) to 8.8 min (at most 96 atoms, 7 faces) on 16 vCPUs, summing to 24 min.", "r²SCAN relaxation in a fixed cell, 3 runs (spin-polarised, cell with vacuum): from 8.7 min (96 atoms, 24 k-points, 8 steps) to 19 min (96 atoms, 8 k-points, 14 steps) on 16 vCPUs, summing to 37 min.", "r²SCAN single point, 4 runs (spin-polarised): from 36 s (24 atoms, 168 k-points) to 7.7 min (96 atoms, 45 k-points, cell with vacuum) on 16 vCPUs (AMD EPYC), summing to 13 min.", "r²SCAN single point (24 atoms, 160 k-points, spin-polarised): 68 s on 4 vCPUs (AMD EPYC 9R45).", "r²SCAN relaxation in a fixed cell (144 atoms, 24 k-points, spin-polarised, cell with vacuum, 9 steps): 5.6 min on 32 vCPUs (AMD EPYC).", "r²SCAN relaxation in a fixed cell, 3 runs (spin-polarised, cell with vacuum): from 1.9 min (72 atoms, 9 k-points, 10 steps) to 38 min (192 atoms, 6 k-points, 13 steps) on 16 vCPUs, summing to 46 min.", "r²SCAN single point, 7 runs (spin-polarised, cell with vacuum): from 56 s (96 atoms, 8 k-points) to 22 min (192 atoms, 12 k-points) on 16 vCPUs, summing to 49 min.", "HSE06 single point with band energies (24 atoms, 32 k-points, bands at 3 k-points, spin-polarised): 2.3 min on 16 vCPUs (Intel Xeon).", "r²SCAN single point with band energies (24 atoms, 32 k-points, bands at 1 k-point, spin-polarised): 18 s on 4 vCPUs (Intel Xeon).", "r²SCAN single point with band energies, 3 runs (spin-polarised): from 14 s (24 atoms, 75 k-points, bands at 1 k-point) to 10 min (192 atoms, 12 k-points, bands at 14 k-points, cell with vacuum) on 16 vCPUs, summing to 18 min.", "HSE06 single point (96 atoms, 8 k-points, spin-polarised, cell with vacuum): 15 min on 32 vCPUs (Intel Xeon).", "HSE06 single point, 2 runs (spin-polarised, cell with vacuum): 11 min (72 atoms, 6 k-points) and 24 min (120 atoms, 4 k-points) on 16 vCPUs (Intel Xeon).", "Together these used 71 vCPU-hours.", "These runs were for 3 cuts of its faces together."]}}